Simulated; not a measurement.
{"formula": "RuGe", "space_group": "Pnma", "property": "Mössbauer parameters", "of": {"nucleus": "99Ru"}, "method": {"name": "r²SCAN", "program": "dft", "known_error": "In our tests its isomer shifts missed 11 measured ones by 0.06 mm/s on average, of a range of 1.9."}, "notes": ["The parameters are for atoms at rest. Velocities are for the γ ray of 89.4 keV. The coupling is eQVzz, for the excited level's tabulated quadrupole moment Q of +231 mb (Stone, IAEA, INDC(NDS)-0833, 2021).", "The isomer shift is against Ru metal, from the density at the nucleus by a straight line that is fitted to the measured shifts of 11 sites. Four of those are complex ions, which we calculated in salts of our own choice. We haven't compared this nucleus's calculated couplings with measured ones."], "caution": "The crystal's structure or ground state is in some doubt; see the notes after the results.", "values": {"sites": {"Ru": {"isomer_shift_mm_per_s": -0.52, "quadrupole_coupling_mm_per_s": 0.45, "Vzz_1e21_V_per_m2": 5.78, "asymmetry": 0.49, "Vzz_axis": "along b"}}}, "structure": {"cell": {"a": 5.929, "b": 3.074, "c": 6.455}, "sites": [["Ru", "4c", 0.0085, 0.25, 0.1968], ["Ge", "4c", 0.1901, 0.25, 0.5562]], "relaxed_in": "r²SCAN", "starting_structure": "a calculated one from the Alexandria database"}, "ground_state": {"method": "r²SCAN", "program": "dft", "energy_above_hull_meV_per_atom": 56, "magnetic_order": "none"}, "notes_on_the_results": {"notes": ["By Löwdin's projections, Ru's d orbitals hold 7.44 electrons, and dxy + dx²−y² − (dxz + dyz)/2 − dz² is +0.10, with z along the axis of Vzz. These counts move charge from anions to cations, so they compare only between sites with like neighbours, and to about 0.03 electron. A positive imbalance makes Vzz more positive, but uneven p orbitals, which aren't counted, often outweigh it.", "The remaining notes are on the crystal's structure and ground state.", "Another structure of this formula, one from the Materials Project in space group P2_13, lies 49 meV per atom below the crystal."]}, "run_times": {"this_property": ["r²SCAN single point with electric field gradients, 2 runs (8 atoms): 12 s (1,568 k-points) and 19 s (3,240 k-points) on 16 vCPUs (AMD EPYC).", "r²SCAN single point (8 atoms, 720 k-points): 30 s on 4 vCPUs (AMD EPYC).", "Together these used 10 vCPU-minutes."]}}